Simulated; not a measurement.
{"formula": "Zr2Cu3Al", "space_group": "P6_3/mmc", "property": "magnetic moments under pressure", "method": {"name": "r²SCAN, from cells of slightly less and more volume with the shape and atoms relaxed, at 0 K", "program": "dft", "known_error": "In our tests of r²SCAN on three strongly magnetic metals, the net moment's fall with pressure was within 12% of the measured one in two of them, but three times too small in YFe₂, and in 29 crystals whose d ln m/d ln V was 1 or more, another meta-GGA found no magnetic order in half, and typically differed by a factor of two in the rest."}, "notes": ["The remaining notes are on the crystal's structure and ground state.", "r²SCAN can give a metal moments that are too large, or that the real one lacks, and can choose the wrong order."], "structure": {"cell": {"a": 5.169, "c": 8.135}, "sites": [["Zr", "4f", "1/3", "2/3", 0.0594], ["Cu", "6h", 0.8301, 0.6602, 0.25], ["Al", "2a", 0, 0, 0]], "relaxed_in": "r²SCAN", "starting_structure": "a calculated one from the Alexandria database"}, "values": {"log_moment_slope_with_log_volume": 1.37, "hydrostatic_bulk_modulus_GPa": 127}, "ground_state": {"method": "r²SCAN", "program": "dft", "energy_above_hull_meV_per_atom": 27, "magnetic_order": "ferromagnetic"}, "notes_on_the_results": {"notes": ["With 2% less and more volume (steps of 0.02 in ln V), and the shape and atoms relaxed, in the same magnetic order, the pressure changes by +2.65 and −2.45 GPa, which is a bulk modulus of 127 GPa. Each 1% of volume changes a by 0.32% and c by 0.36%.", "The integral of the spin density's size, which is 0.41 μB per atom, changes by −2.91% when squeezed and by +2.57% when stretched, so d ln m/d ln V is 1.37. The net moment changes by −0.067 and +0.058 μB per formula unit."]}, "run_times": {"this_property": ["r²SCAN relaxation in a fixed cell, 5 runs (12 atoms, 600 k-points, spin-polarised): from 12 s (1 step) to 39 s (3 steps) on 16 vCPUs, summing to 1.8 min."]}}